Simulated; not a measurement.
{"formula": "Rb2HfBrCl5", "space_group": "I4mm", "property": "band gap", "method": {"name": "HSE06, without phonons or spin–orbit coupling, but for the values that name the coupling", "program": "dft"}, "notes": ["The change that spin–orbit coupling makes to the gap is from HSE06 made self-consistent with it."], "values": {"band_gap_eV": 4.9, "gap_type": "direct", "valence_top_at": "Γ", "conduction_bottom_at": "Γ", "least_direct_gap_eV": 4.9, "band_gap_with_spin_orbit_eV": 4.71, "least_direct_gap_with_spin_orbit_eV": 4.71}, "structure": {"cell": {"a": 7.145, "c": 10.189}, "sites": [["Rb", "4b", 0, 0.5, 0], ["Hf", "2a", 0, 0, 0.2483], ["Br", "2a", 0, 0, 0.5051], ["Cl", "2a", 0, 0, 0.0083], ["Cl", "8c", 0.242, 0.242, 0.2512]], "relaxed_in": "r²SCAN+rVV10", "starting_structure": "a calculated one from the Alexandria database"}, "ground_state": {"method": "r²SCAN+rVV10", "program": "dft", "energy_above_hull_meV_per_atom": 3, "band_gap_eV": 4.06, "band_gap_with_spin_orbit_eV": 3.86, "magnetic_order": "none"}, "notes_on_the_results": {"on_the_method": {"known_error": "In our tests on ten ionic halides to which it gave 4 to 6 eV, HSE06 was 1.1 to 2.6 eV narrower than the measured band gap."}}, "run_times": {"this_property": ["HSE06 single point with band energies (9 atoms, 3×3×3 k-mesh, bands at 5 k-points): 23 s on 16 vCPUs (Intel Xeon).", "HSE06 single point (9 atoms, 16 k-points): 8 s on 16 vCPUs (Intel Xeon).", "HSE06+SOC single point (9 atoms, 16 k-points): 53 s on 16 vCPUs (Intel Xeon).", "Together these used 22 vCPU-minutes."]}}